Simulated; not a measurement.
{"material": "amorphous SiO₂/largely crystalline HfO₂ with an oxide layer of 50% Ge and 50% Rb, at 3.6×10¹⁴ cations/cm²", "family": "thinner and thicker dipole layers between amorphous silica and largely crystalline hafnia", "design": {"dopant": "Rb", "codopant": "Ge", "share": 50, "cations": 4}, "added_cations_1e14_per_cm2": {"Ge": 1.81, "Rb": 1.81}, "method": "Learned potentials made this structure. NEP89 quenched the two films, and PET-MAD relaxed them, and then, with every mass set to 25 u, melted the middle of the stack at 5000 K, held it at 3200 K for 4.5 ps, cooled it to 1400 K in 9 ps and then to 100 K, and relaxed it. r²SCAN at 500 eV (PAW, Γ point, dipole correction) then relaxed it for up to 12 steps, towards 0.12 eV/Å. Atoms tagged 0 stayed where the potentials put them, and those tagged 2 moved as one body. The undoped stacks' and crystalline oxides' values were calculated beforehand in the DFT code, with the same PAW files. A threshold shift is the vacuum step of a blank, which is the same stack with a layer of HfO₂, less this stack's. The blank's layer has as many cations as this one. What HSE06 adds to the blank is taken from a blank with eight. No cell was tested for whether bonds still join the silica to the hafnia.", "check_against_measurements": "At this dose the method failed its check. With La, Al and Y, mean shifts from the blank were 0.165 V off, where predicting no shift gives 0.166, though the three came out in the measured order. From the stack with no layer, which wasn't the check's zero, they were 0.05 V off. The measured values were interpolated or scaled from other doses, and the other elements and quantities are unchecked at this one. No measured shift was compared for Ge. No measured shift was compared for Rb.", "limits": "There is no silicon channel, gate metal or fixed charge, and the layer was put at the interface by hand. The potentials have no explicit long-range electrostatics. PET-MAD's energies favour large dipoles more than r²SCAN's do, so it probably exaggerates differences between layers. The slab's free faces can set its gap. The melt's height is fixed by an assumed volume for each oxide, which the added thickness mostly repeats.", "note": "This is one small glass. Its step scatters from glass to glass by 0.6 to 1.2 V, depending on the layer, so only the mean of many is a prediction. A state's shares are as the DFT code divides it among the atoms, and another division would give other shares.", "zero_of_the_shifts": "The blank only adds HfO₂ to HfO₂, which should shift nothing, yet its vacuum step lies 0.21 ± 0.05 V from that of the stack with no layer, for an unknown cause. So the zero of these shifts is unsure by about that much, and those from the blank were mostly more negative than the measured ones.", "threshold_shift_of_all_cells_V": {"mean": -0.811, "standard_error": 0.086, "cells": 125, "mean_from_the_stack_with_no_layer": -0.596}, "r2SCAN": {"vacuum_step_hafnia_less_silica_eV": -0.492, "slab_gap_eV": 4.179, "highest_filled_state_shares": {"O": 0.94, "Si": 0.0, "Hf": 0.05, "Ge": 0.0, "Rb": 0.01}, "lowest_empty_state_shares": {"O": 0.63, "Si": 0.12, "Hf": 0.09, "Ge": 0.12, "Rb": 0.04}, "threshold_shift_V": -1.21, "largest_force_left_eV_per_angstrom": 0.095, "dopants": {"Ge": {"effective_coordination_number": 4.46, "oxygen_bond_angstrom": 1.8, "share_of_its_oxygens_on_Si": 0.12, "share_of_its_oxygens_on_Hf": 0.88}, "Rb": {"effective_coordination_number": 6.57, "oxygen_bond_angstrom": 2.919, "share_of_its_oxygens_on_Si": 0.4, "share_of_its_oxygens_on_Hf": 0.6}}, "Si_O_Si_bridges": 47, "oxygens_on_one_Si": 2, "O_O_bonds": 0}, "structure_from_the_learned_potentials": {"cell_angstrom": [10.5, 10.5, 28.0], "elements": "O Si Si O O Si Si O O Si O O Si O O O O O Si O O O O O O O O O Si O O Si O O O Si Si O O O Si O O O Si O O Si O O Si Si Si O Si O O O O Si O O Si Si Si O Si Si O O O O O O Hf O Hf Hf O O O O Hf Hf O Hf O O O O O O Hf Hf O O Hf Hf O O Hf O O Hf Hf O O O O Hf Hf O O Hf O O Hf O O O O O Hf O O Hf O Hf O Hf O O O O Hf O O O Hf O O O O Hf O O O O O Ge Rb Rb Ge", "tags": "011101000001011010001111010101010000000011110111101000111001010111011001112211222121221112221211221122122221111211211122121212111222221211221121111111111", "positions_angstrom": [[0.079, 10.281, 7.736], [6.748, 3.08, 11.771], [7.169, 5.784, 10.83], [1.303, 3.497, 9.856], [1.404, 2.57, 7.532], [7.171, 3.564, 9.086], [5.028, 10.358, 7.101], [2.867, 2.865, 5.422], [10.083, 4.404, 7.756], [9.795, 4.608, 6.145], [2.537, 8.238, 8.505], [8.66, 3.122, 9.62], [1.362, 2.436, 5.911], [9.256, 9.185, 11.894], [3.995, 10.436, 11.173], [9.0, 10.304, 5.577], [8.034, 7.147, 10.874], [5.268, 10.115, 8.68], [1.043, 3.939, 8.332], [8.203, 4.44, 5.793], [8.597, 9.215, 9.322], [5.738, 6.209, 11.483], [10.353, 2.731, 11.823], [1.293, 6.383, 10.115], [4.459, 1.349, 6.797], [0.633, 8.847, 10.137], [0.972, 0.906, 5.521], [4.568, 8.086, 10.151], [0.024, 10.211, 6.099], [1.539, 4.675, 12.162], [4.045, 9.175, 6.568], [2.824, 0.404, 12.262], [6.815, 3.069, 7.576], [0.403, 8.743, 5.578], [2.076, 5.134, 7.937], [9.358, 0.05, 8.789], [3.682, 5.298, 8.159], [0.218, 3.483, 5.384], [10.279, 6.094, 5.695], [7.656, 1.917, 5.458], [4.358, 6.635, 10.791], [0.749, 7.429, 12.397], [7.58, 4.547, 11.81], [2.377, 2.003, 11.934], [0.621, 7.326, 6.318], [3.999, 5.472, 9.728], [7.199, 3.638, 15.311], [5.103, 9.611, 10.242], [6.593, 9.48, 10.968], [2.228, 7.192, 6.107], [0.37, 8.903, 11.736], [4.264, 2.882, 6.268], [7.805, 0.562, 6.322], [8.265, 0.832, 7.867], [9.177, 2.178, 10.845], [6.15, 2.974, 10.226], [7.098, 5.201, 9.3], [6.435, 10.212, 6.318], [4.238, 3.925, 7.526], [1.653, 6.25, 11.7], [4.31, 6.599, 7.406], [3.212, 6.661, 11.934], [3.308, 7.849, 7.116], [1.358, 3.201, 11.431], [1.157, 7.7, 9.151], [9.802, 0.892, 10.088], [7.058, 3.302, 6.006], [8.079, 8.781, 10.793], [2.034, 5.559, 16.685], [5.545, 3.432, 5.389], [0.199, 7.421, 7.902], [7.922, 1.93, 11.835], [9.699, 7.301, 18.986], [4.519, 5.627, 16.948], [4.172, 3.83, 21.09], [0.29, 3.832, 22.565], [5.85, 9.198, 18.435], [3.144, 7.226, 17.021], [5.588, 5.584, 20.607], [3.058, 5.579, 20.802], [2.732, 0.328, 22.613], [4.082, 8.142, 15.18], [6.836, 2.079, 22.191], [0.598, 5.451, 18.33], [8.309, 5.58, 20.803], [6.837, 9.078, 22.191], [1.396, 10.068, 12.219], [1.704, 0.276, 18.933], [7.654, 2.045, 17.247], [7.981, 7.328, 22.614], [5.541, 3.832, 22.562], [5.585, 2.082, 20.605], [3.429, 3.793, 17.085], [1.587, 9.077, 22.192], [7.001, 4.025, 18.631], [9.731, 3.752, 18.786], [1.587, 5.578, 22.193], [4.174, 7.33, 21.092], [9.81, 8.996, 17.009], [9.666, 5.634, 16.896], [1.587, 2.079, 22.191], [0.291, 0.332, 22.564], [3.88, 3.528, 15.096], [9.424, 3.83, 21.091], [9.423, 7.331, 21.091], [0.29, 7.334, 22.567], [0.336, 2.083, 20.607], [10.115, 1.597, 16.808], [9.699, 0.274, 19.006], [8.439, 7.402, 17.427], [5.81, 5.709, 18.479], [3.059, 9.078, 20.803], [1.75, 3.766, 18.404], [8.227, 4.053, 17.011], [7.982, 0.328, 22.613], [2.465, 1.775, 17.079], [8.578, 0.269, 17.381], [4.475, 3.886, 18.939], [2.732, 7.326, 22.615], [3.058, 2.081, 20.802], [7.178, 5.86, 16.892], [8.308, 9.08, 20.802], [5.596, 2.506, 14.917], [2.733, 3.829, 22.616], [4.564, 10.099, 16.788], [9.422, 0.33, 21.089], [4.396, 0.362, 18.992], [6.078, 2.17, 18.576], [6.999, 0.292, 18.83], [4.172, 0.33, 21.09], [5.54, 0.334, 22.563], [0.338, 5.584, 20.608], [8.309, 2.081, 20.801], [5.54, 7.333, 22.566], [0.66, 8.987, 18.519], [0.337, 9.083, 20.607], [2.254, 9.192, 17.134], [6.959, 7.446, 18.845], [6.837, 5.578, 22.192], [5.587, 9.083, 20.608], [4.408, 7.532, 18.681], [5.778, 0.464, 14.647], [7.983, 3.828, 22.615], [0.645, 2.037, 18.442], [5.674, 2.969, 12.912], [3.299, 0.188, 13.81], [1.695, 7.212, 18.55], [7.279, 9.09, 16.922], [5.037, 2.38, 16.941], [3.084, 0.234, 17.721], [1.061, 2.539, 14.656], [5.587, 5.896, 14.309], [4.472, 9.848, 14.981]]}, "structure_after_r2SCAN": {"cell_angstrom": [10.5, 10.5, 28.0], "elements": "O Si Si O O Si Si O O Si O O Si O O O O O Si O O O O O O O O O Si O O Si O O O Si Si O O O Si O O O Si O O Si O O Si Si Si O Si O O O O Si O O Si Si Si O Si Si O O O O O O Hf O Hf Hf O O O O Hf Hf O Hf O O O O O O Hf Hf O O Hf Hf O O Hf O O Hf Hf O O O O Hf Hf O O Hf O O Hf O O O O O Hf O O Hf O Hf O Hf O O O O Hf O O O Hf O O O O Hf O O O O O Ge Rb Rb Ge", "tags": "011101000001011010001111010101010000000011110111101000111001010111011001112211222121221112221211221122122221111211211122121212111222221211221121111111111", "positions_angstrom": [[0.079, 10.281, 7.736], [6.696, 3.14, 11.741], [7.178, 5.809, 10.805], [1.207, 3.555, 9.863], [1.404, 2.57, 7.532], [7.168, 3.597, 9.074], [5.028, 10.358, 7.101], [2.867, 2.865, 5.422], [10.083, 4.404, 7.756], [9.795, 4.608, 6.145], [2.537, 8.238, 8.505], [8.647, 3.124, 9.594], [1.362, 2.436, 5.911], [9.254, 9.228, 11.881], [3.984, 10.485, 11.134], [9.0, 10.304, 5.577], [8.05, 7.17, 10.868], [5.268, 10.115, 8.68], [1.043, 3.939, 8.332], [8.203, 4.44, 5.793], [8.588, 9.218, 9.311], [5.745, 6.235, 11.447], [10.288, 2.755, 11.834], [1.293, 6.424, 10.121], [4.459, 1.349, 6.797], [0.62, 8.885, 10.105], [0.972, 0.906, 5.521], [4.548, 8.108, 10.155], [0.024, 10.211, 6.099], [1.462, 4.745, 12.154], [4.045, 9.175, 6.568], [2.79, 0.539, 12.154], [6.815, 3.069, 7.576], [0.403, 8.743, 5.578], [2.076, 5.134, 7.937], [9.358, 0.05, 8.789], [3.682, 5.298, 8.159], [0.218, 3.483, 5.384], [10.279, 6.094, 5.695], [7.656, 1.917, 5.458], [4.352, 6.647, 10.782], [0.751, 7.501, 12.391], [7.6, 4.562, 11.75], [2.328, 2.084, 11.784], [0.621, 7.326, 6.318], [3.988, 5.484, 9.723], [6.902, 4.405, 15.083], [5.092, 9.628, 10.24], [6.583, 9.486, 10.968], [2.228, 7.192, 6.107], [0.371, 8.952, 11.7], [4.264, 2.882, 6.268], [7.805, 0.562, 6.322], [8.265, 0.832, 7.867], [9.128, 2.198, 10.842], [6.125, 3.017, 10.185], [7.112, 5.238, 9.264], [6.435, 10.212, 6.318], [4.238, 3.925, 7.526], [1.638, 6.299, 11.711], [4.31, 6.599, 7.406], [3.204, 6.696, 11.92], [3.308, 7.849, 7.116], [1.273, 3.279, 11.443], [1.153, 7.717, 9.147], [9.766, 0.902, 10.095], [7.058, 3.302, 6.006], [8.074, 8.799, 10.786], [1.643, 6.304, 16.479], [5.545, 3.432, 5.389], [0.199, 7.421, 7.902], [7.85, 1.957, 11.812], [9.286, 8.082, 18.772], [4.118, 6.312, 16.779], [3.745, 4.566, 20.885], [-0.137, 4.568, 22.359], [5.432, 9.9, 18.284], [2.77, 7.927, 16.852], [5.161, 6.32, 20.402], [2.631, 6.315, 20.597], [2.305, 1.064, 22.407], [3.937, 8.711, 15.154], [6.409, 2.814, 21.985], [0.226, 6.183, 18.11], [7.882, 6.316, 20.597], [6.41, 9.814, 21.985], [1.386, 10.132, 12.173], [1.274, 1.0, 18.714], [7.117, 2.742, 16.94], [7.554, 8.064, 22.409], [5.114, 4.568, 22.357], [5.158, 2.818, 20.4], [3.035, 4.476, 16.806], [1.16, 9.813, 21.986], [6.604, 4.716, 18.421], [9.322, 4.469, 18.571], [1.16, 6.314, 21.987], [3.746, 8.066, 20.886], [9.398, 9.766, 16.757], [9.28, 6.374, 16.715], [1.16, 2.815, 21.985], [-0.136, 1.068, 22.358], [3.75, 4.266, 14.877], [8.997, 4.565, 20.885], [8.996, 8.067, 20.885], [-0.137, 8.07, 22.361], [-0.091, 2.819, 20.401], [9.616, 2.358, 16.62], [9.264, 1.005, 18.793], [8.022, 8.125, 17.233], [5.416, 6.402, 18.29], [2.632, 9.814, 20.597], [1.345, 4.475, 18.151], [7.871, 4.76, 16.829], [7.555, 1.064, 22.408], [2.004, 2.445, 16.798], [8.094, 0.998, 17.202], [4.065, 4.578, 18.711], [2.304, 8.062, 22.41], [2.631, 2.817, 20.596], [6.798, 6.56, 16.715], [7.882, 9.816, 20.597], [5.397, 3.138, 14.864], [2.306, 4.564, 22.41], [4.182, 10.746, 16.686], [8.995, 1.066, 20.884], [3.949, 1.104, 18.806], [5.623, 2.894, 18.387], [6.566, 1.026, 18.645], [3.745, 1.066, 20.884], [5.113, 1.07, 22.358], [-0.089, 6.32, 20.402], [7.882, 2.816, 20.595], [5.113, 8.069, 22.36], [0.228, 9.724, 18.304], [-0.09, 9.819, 20.401], [1.817, 9.928, 16.867], [6.555, 8.149, 18.657], [6.41, 6.314, 21.986], [5.16, 9.818, 20.402], [3.999, 8.233, 18.519], [5.66, 1.028, 14.662], [7.556, 4.564, 22.409], [0.214, 2.772, 18.218], [5.564, 3.119, 12.816], [3.206, 0.516, 13.71], [1.284, 7.959, 18.347], [6.846, 9.792, 16.749], [4.543, 2.983, 16.773], [2.664, 0.954, 17.516], [0.417, 1.16, 14.618], [5.354, 6.576, 14.237], [4.381, 10.396, 14.945]]}, "run_times": ["melt and quench of 2 cells with the learned potential PET-MAD, 64 runs (153 atoms): 1,929 to 5,661 s each on 4 vCPUs (AMD EPYC, Intel Xeon).", "r²SCAN relaxation, 128 runs (153 atoms): 96 to 841 s each on 16 vCPUs (AMD EPYC, Intel Xeon).", "HSE06 single point, 4 runs (153 atoms): 446 to 728 s each on 16 vCPUs (AMD EPYC, Intel Xeon)."]}